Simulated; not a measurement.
{"formula": "Rb3K2NaBr6", "space_group": "C2/m", "property": "band gap", "method": {"name": "HSE06, without phonons or spin–orbit coupling, but for the values that name the coupling", "program": "dft"}, "notes": ["The change that spin–orbit coupling makes to the gap is from HSE06 made self-consistent with it."], "structure": {"cell": {"a": 8.052, "b": 13.936, "c": 8.111, "beta": 109.37}, "sites": [["Rb", "2a", 0, 0, 0], ["Rb", "4g", 0, 0.329, 0], ["K", "4h", 0, 0.1656, 0.5], ["Na", "2d", 0, 0.5, 0.5], ["Br", "4i", 0.2594, 0, 0.7307], ["Br", "8j", 0.2342, 0.3411, 0.7268]], "relaxed_in": "r²SCAN+rVV10", "starting_structure": "a calculated one from the Alexandria database"}, "values": {"band_gap_eV": 5.48, "gap_type": "direct", "valence_top_at": "Γ", "conduction_bottom_at": "Γ", "least_direct_gap_eV": 5.48, "band_gap_with_spin_orbit_eV": 5.31, "least_direct_gap_with_spin_orbit_eV": 5.31}, "ground_state": {"method": "r²SCAN+rVV10", "program": "dft", "energy_above_hull_meV_per_atom": 18, "band_gap_eV": 4.84, "magnetic_order": "none"}, "notes_on_the_results": {"on_the_method": {"known_error": "In our tests on ten ionic halides to which it gave 4 to 6 eV, HSE06 was 1.1 to 2.6 eV narrower than the measured band gap."}}, "run_times": {"this_property": ["HSE06 single point with band energies, 2 runs (12 atoms): 7 s (18 k-points, bands at 4 k-points) and 17 s (8 k-points, bands at 3 k-points) on 16 vCPUs.", "r²SCAN+SOC single point with band energies (12 atoms, 16 k-points, with a search for the band edges over many further k-points): 9 s on 16 vCPUs (AMD EPYC).", "HSE06+SOC single point (12 atoms, 8 k-points): 19 s on 16 vCPUs (AMD EPYC).", "r²SCAN single point, 2 runs (12 atoms): 12 s (3×3×3 k-mesh) and 19 s (96 k-points) on 4 vCPUs (Intel Xeon).", "r²SCAN single point with band energies (12 atoms, 3×3×3 k-mesh, bands at 75 k-points): 6 s on 16 vCPUs (AMD EPYC).", "r²SCAN single point with band energies (12 atoms, 3×3×3 k-mesh, bands at 5 k-points): 6 s on 4 vCPUs (AMD EPYC).", "Together these used 18 vCPU-minutes."]}}